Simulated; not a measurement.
{"formula": "NaFe2(HPO4)(PO4)", "space_group": "P-1", "property": "infrared spectrum", "method": {"name": "r²SCAN+U (U = 2.5 eV on Fe), from the harmonic vibrations at Γ and the Born charges, with those charges from Berry phases, and with the electronic permittivity in HSE06", "program": "dft", "known_error": "In our tests of r²SCAN on 200 measured infrared and Raman lines of 41 crystals, half of the frequencies were within 1.6% and nine in ten within 7%, soft ones worst, but no intensity was compared with a measurement; none of those tests was on a magnet."}, "notes": ["In our tests HSE06's electronic permittivity was 5% below the measured one in MnO, and 7 to 25% below PBEsol+U's in four oxides.", "By symmetry, the optical modes are 42Ag, seen in Raman spectra alone; and 39Au, seen in infrared spectra alone.", "Only a few kinds of bond are examined in naming a mode's motion, so it may also stretch others.", "The lines are at their harmonic, transverse frequencies. Stability away from Γ wasn't calculated. Intensities are areas, averaged over directions and for a mole of the formula as it's written. A relative one has the largest as 100, and is null where symmetry forbids the line. Only the main shares of the kinetic energy are given.", "The remaining notes are on the crystal's structure and ground state.", "In our tests on oxides, the gap in r²SCAN with a U missed measured ones by 0.5 eV on average, and was about as often too wide as too narrow.", "r²SCAN+U can choose the wrong magnetic order, or give one to a crystal that really has none."], "caution": "Some of these results are doubtful; see the notes after them.", "values": {"infrared_active_lines": 39, "strongest_line_cm-1": 2975, "its_intensity_km_per_mol": 3214, "total_intensity_km_per_mol": 11202, "highest_polar_longitudinal_frequency_cm-1": 3035, "lines": [{"frequency_cm-1": 59, "symmetry": "Ag", "relative_intensity": null, "raman_active": true, "kinetic_energy": "Fe 43%, O 39%, P 15%"}, {"frequency_cm-1": 69, "symmetry": "Ag", "relative_intensity": null, "raman_active": true, "kinetic_energy": "Fe 38%, O 37%"}, {"frequency_cm-1": 77, "symmetry": "Au", "relative_intensity": 0, "raman_active": false, "kinetic_energy": "O 42%, Fe 32%, P 19%"}, {"frequency_cm-1": 80, "symmetry": "Ag", "relative_intensity": null, "raman_active": true, "kinetic_energy": "Fe 50%, O 36%"}, {"frequency_cm-1": 84, "symmetry": "Au", "relative_intensity": 0, "raman_active": false, "kinetic_energy": "O 49%, Fe 26%, P 21%"}, {"frequency_cm-1": 95, "symmetry": "Ag", "relative_intensity": null, "raman_active": true, "kinetic_energy": "O 53%, Fe 30%, P 15%"}, {"frequency_cm-1": 101, "symmetry": "Ag", "relative_intensity": null, "raman_active": true, "kinetic_energy": "Fe 45%, O 37%"}, {"frequency_cm-1": 104, "symmetry": "Au", "relative_intensity": 2, "raman_active": false, "kinetic_energy": "O 67%, Fe 24%"}, {"frequency_cm-1": 109, "symmetry": "Au", "relative_intensity": 0, "raman_active": false, "kinetic_energy": "O 53%, Fe 38%"}, {"frequency_cm-1": 111, "symmetry": "Ag", "relative_intensity": null, "raman_active": true, "kinetic_energy": "O 68%, Fe 22%"}, {"frequency_cm-1": 112, "symmetry": "Au", "relative_intensity": 0, "raman_active": false, "kinetic_energy": "O 79%", "motion": "turns HPO₄ groups"}, {"frequency_cm-1": 119, "symmetry": "Ag", "relative_intensity": null, "raman_active": true, "kinetic_energy": "O 60%, Na 27%"}, {"frequency_cm-1": 132, "symmetry": "Ag", "relative_intensity": null, "raman_active": true, "kinetic_energy": "O 50%, Fe 22%, P 18%"}, {"frequency_cm-1": 141, "symmetry": "Au", "relative_intensity": 1, "raman_active": false, "kinetic_energy": "O 57%, Fe 27%"}, {"frequency_cm-1": 144, "symmetry": "Ag", "relative_intensity": null, "raman_active": true, "kinetic_energy": "O 71%"}, {"frequency_cm-1": 149, "symmetry": "Au", "relative_intensity": 2, "raman_active": false, "kinetic_energy": "Na 46%, O 39%"}, {"frequency_cm-1": 153, "symmetry": "Ag", "relative_intensity": null, "raman_active": true, "kinetic_energy": "Na 76%"}, {"frequency_cm-1": 162, "symmetry": "Ag", "relative_intensity": null, "raman_active": true, "kinetic_energy": "O 49%, Na 41%"}, {"frequency_cm-1": 163, "symmetry": "Au", "relative_intensity": 4, "raman_active": false, "kinetic_energy": "Na 69%, O 20%"}, {"frequency_cm-1": 172, "symmetry": "Au", "relative_intensity": 1, "raman_active": false, "kinetic_energy": "Na 53%, O 27%, Fe 16%"}, {"frequency_cm-1": 186, "symmetry": "Ag", "relative_intensity": null, "raman_active": true, "kinetic_energy": "O 38%, Na 29%, Fe 17%"}, {"frequency_cm-1": 197, "symmetry": "Ag", "relative_intensity": null, "raman_active": true, "kinetic_energy": "Fe 42%, O 36%"}, {"frequency_cm-1": 199, "symmetry": "Au", "relative_intensity": 3, "raman_active": false, "kinetic_energy": "Fe 50%, O 41%"}, {"frequency_cm-1": 212, "symmetry": "Au", "relative_intensity": 5, "raman_active": false, "kinetic_energy": "O 59%, Fe 31%"}, {"frequency_cm-1": 212, "symmetry": "Ag", "relative_intensity": null, "raman_active": true, "kinetic_energy": "Fe 45%, O 40%"}, {"frequency_cm-1": 219, "symmetry": "Au", "relative_intensity": 2, "raman_active": false, "kinetic_energy": "Na 52%, O 30%"}, {"frequency_cm-1": 235, "symmetry": "Ag", "relative_intensity": null, "raman_active": true, "kinetic_energy": "O 45%, Fe 45%"}, {"frequency_cm-1": 240, "symmetry": "Ag", "relative_intensity": null, "raman_active": true, "kinetic_energy": "Na 44%, O 37%"}, {"frequency_cm-1": 244, "symmetry": "Au", "relative_intensity": 0, "raman_active": false, "kinetic_energy": "Fe 47%, O 37%"}, {"frequency_cm-1": 261, "symmetry": "Au", "relative_intensity": 1, "raman_active": false, "kinetic_energy": "O 84%"}, {"frequency_cm-1": 265, "symmetry": "Ag", "relative_intensity": null, "raman_active": true, "kinetic_energy": "O 64%, Fe 19%, P 16%"}, {"frequency_cm-1": 273, "symmetry": "Au", "relative_intensity": 0, "raman_active": false, "kinetic_energy": "O 64%, Fe 28%"}, {"frequency_cm-1": 282, "symmetry": "Ag", "relative_intensity": null, "raman_active": true, "kinetic_energy": "O 59%, Fe 28%"}, {"frequency_cm-1": 292, "symmetry": "Ag", "relative_intensity": null, "raman_active": true, "kinetic_energy": "O 75%, Fe 20%", "motion": "turns PO₄ groups"}, {"frequency_cm-1": 307, "symmetry": "Au", "relative_intensity": 4, "raman_active": false, "kinetic_energy": "O 65%, Fe 15%, P 15%"}, {"frequency_cm-1": 318, "symmetry": "Au", "relative_intensity": 4, "raman_active": false, "kinetic_energy": "O 45%, Fe 44%"}, {"frequency_cm-1": 324, "symmetry": "Ag", "relative_intensity": null, "raman_active": true, "kinetic_energy": "O 62%, Fe 21%, P 16%"}, {"frequency_cm-1": 330, "symmetry": "Au", "relative_intensity": 8, "raman_active": false, "kinetic_energy": "O 61%, Fe 30%"}, {"frequency_cm-1": 348, "symmetry": "Ag", "relative_intensity": null, "raman_active": true, "kinetic_energy": "O 68%, Fe 22%"}, {"frequency_cm-1": 402, "symmetry": "Ag", "relative_intensity": null, "raman_active": true, "kinetic_energy": "O 89%", "motion": "bends HPO₄ groups"}, {"frequency_cm-1": 417, "symmetry": "Au", "relative_intensity": 4, "raman_active": false, "kinetic_energy": "O 91%"}, {"frequency_cm-1": 420, "symmetry": "Ag", "relative_intensity": null, "raman_active": true, "kinetic_energy": "O 88%", "motion": "bends PO₄ groups"}, {"frequency_cm-1": 425, "symmetry": "Au", "relative_intensity": 3, "raman_active": false, "kinetic_energy": "O 86%"}, {"frequency_cm-1": 459, "symmetry": "Ag", "relative_intensity": null, "raman_active": true, "kinetic_energy": "O 91%", "motion": "bends HPO₄ groups"}, {"frequency_cm-1": 464, "symmetry": "Au", "relative_intensity": 2, "raman_active": false, "kinetic_energy": "O 88%"}, {"frequency_cm-1": 473, "symmetry": "Au", "relative_intensity": 3, "raman_active": false, "kinetic_energy": "O 85%"}, {"frequency_cm-1": 476, "symmetry": "Ag", "relative_intensity": null, "raman_active": true, "kinetic_energy": "O 83%", "motion": "bends PO₄ groups"}, {"frequency_cm-1": 520, "symmetry": "Ag", "relative_intensity": null, "raman_active": true, "kinetic_energy": "O 72%, P 25%", "motion": "bends HPO₄ groups"}, {"frequency_cm-1": 530, "symmetry": "Au", "relative_intensity": 5, "raman_active": false, "kinetic_energy": "O 76%, P 22%", "motion": "bends HPO₄ groups"}, {"frequency_cm-1": 549, "symmetry": "Au", "relative_intensity": 5, "raman_active": false, "kinetic_energy": "O 76%, P 20%", "motion": "bends PO₄ groups"}, {"frequency_cm-1": 552, "symmetry": "Ag", "relative_intensity": null, "raman_active": true, "kinetic_energy": "O 75%, P 22%", "motion": "bends PO₄ groups"}, {"frequency_cm-1": 574, "symmetry": "Au", "relative_intensity": 8, "raman_active": false, "kinetic_energy": "O 77%, P 21%", "motion": "bends HPO₄ groups"}, {"frequency_cm-1": 583, "symmetry": "Ag", "relative_intensity": null, "raman_active": true, "kinetic_energy": "O 81%", "motion": "bends HPO₄ groups"}, {"frequency_cm-1": 584, "symmetry": "Ag", "relative_intensity": null, "raman_active": true, "kinetic_energy": "O 76%, P 18%", "motion": "bends HPO₄ groups"}, {"frequency_cm-1": 585, "symmetry": "Au", "relative_intensity": 1, "raman_active": false, "kinetic_energy": "O 71%, P 25%", "motion": "bends HPO₄ groups"}, {"frequency_cm-1": 597, "symmetry": "Au", "relative_intensity": 2, "raman_active": false, "kinetic_energy": "O 73%, P 21%", "motion": "stretches Fe–O"}, {"frequency_cm-1": 604, "symmetry": "Ag", "relative_intensity": null, "raman_active": true, "kinetic_energy": "O 76%, P 20%", "motion": "bends PO₄ groups"}, {"frequency_cm-1": 627, "symmetry": "Au", "relative_intensity": 5, "raman_active": false, "kinetic_energy": "O 71%, P 27%", "motion": "bends PO₄ groups"}, {"frequency_cm-1": 632, "symmetry": "Ag", "relative_intensity": null, "raman_active": true, "kinetic_energy": "O 71%, P 25%", "motion": "bends PO₄ groups"}, {"frequency_cm-1": 852, "symmetry": "Ag", "relative_intensity": null, "raman_active": true, "kinetic_energy": "H 92%", "motion": "bends HPO₄ groups"}, {"frequency_cm-1": 858, "symmetry": "Au", "relative_intensity": 4, "raman_active": false, "kinetic_energy": "H 87%", "motion": "bends HPO₄ groups"}, {"frequency_cm-1": 906, "symmetry": "Au", "relative_intensity": 5, "raman_active": false, "kinetic_energy": "O 78%, P 15%", "motion": "stretches P–O"}, {"frequency_cm-1": 914, "symmetry": "Ag", "relative_intensity": null, "raman_active": true, "kinetic_energy": "O 81%, P 18%", "motion": "stretches P–O"}, {"frequency_cm-1": 961, "symmetry": "Ag", "relative_intensity": null, "raman_active": true, "kinetic_energy": "O 81%, P 17%", "motion": "stretches P–O"}, {"frequency_cm-1": 965, "symmetry": "Au", "relative_intensity": 9, "raman_active": false, "kinetic_energy": "O 91%", "motion": "stretches P–O"}, {"frequency_cm-1": 977, "symmetry": "Au", "relative_intensity": 32, "raman_active": false, "kinetic_energy": "O 65%, P 34%", "motion": "stretches P–O antisymmetrically"}, {"frequency_cm-1": 980, "symmetry": "Ag", "relative_intensity": null, "raman_active": true, "kinetic_energy": "O 69%, P 31%", "motion": "stretches P–O"}, {"frequency_cm-1": 988, "symmetry": "Ag", "relative_intensity": null, "raman_active": true, "kinetic_energy": "O 78%, P 21%", "motion": "stretches P–O"}, {"frequency_cm-1": 1028, "symmetry": "Au", "relative_intensity": 28, "raman_active": false, "kinetic_energy": "O 70%, P 29%", "motion": "stretches P–O"}, {"frequency_cm-1": 1043, "symmetry": "Au", "relative_intensity": 34, "raman_active": false, "kinetic_energy": "O 61%, P 38%", "motion": "stretches P–O antisymmetrically"}, {"frequency_cm-1": 1044, "symmetry": "Ag", "relative_intensity": null, "raman_active": true, "kinetic_energy": "O 63%, P 37%", "motion": "stretches P–O antisymmetrically"}, {"frequency_cm-1": 1061, "symmetry": "Ag", "relative_intensity": null, "raman_active": true, "kinetic_energy": "O 58%, P 42%", "motion": "stretches P–O antisymmetrically"}, {"frequency_cm-1": 1066, "symmetry": "Au", "relative_intensity": 21, "raman_active": false, "kinetic_energy": "O 57%, P 42%", "motion": "stretches P–O antisymmetrically"}, {"frequency_cm-1": 1069, "symmetry": "Ag", "relative_intensity": null, "raman_active": true, "kinetic_energy": "O 59%, P 40%", "motion": "stretches P–O antisymmetrically"}, {"frequency_cm-1": 1079, "symmetry": "Au", "relative_intensity": 17, "raman_active": false, "kinetic_energy": "O 60%, P 39%", "motion": "stretches P–O antisymmetrically"}, {"frequency_cm-1": 1112, "symmetry": "Au", "relative_intensity": 17, "raman_active": false, "kinetic_energy": "O 61%, P 39%", "motion": "stretches P–O antisymmetrically"}, {"frequency_cm-1": 1128, "symmetry": "Ag", "relative_intensity": null, "raman_active": true, "kinetic_energy": "O 59%, P 40%", "motion": "stretches P–O antisymmetrically"}, {"frequency_cm-1": 1273, "symmetry": "Au", "relative_intensity": 6, "raman_active": false, "kinetic_energy": "H 92%", "motion": "bends HPO₄ groups"}, {"frequency_cm-1": 1314, "symmetry": "Ag", "relative_intensity": null, "raman_active": true, "kinetic_energy": "H 91%", "motion": "bends HPO₄ groups"}, {"frequency_cm-1": 2906, "symmetry": "Ag", "relative_intensity": null, "raman_active": true, "kinetic_energy": "H 93%", "motion": "stretches O–H"}, {"frequency_cm-1": 2975, "symmetry": "Au", "relative_intensity": 100, "raman_active": false, "kinetic_energy": "H 93%", "motion": "stretches O–H"}]}, "structure": {"cell": {"a": 5.192, "b": 8.501, "c": 8.866, "alpha": 94.53, "beta": 100.69, "gamma": 105.28}, "sites": [["Na", "2i", 0.0745, 0.313, 0.3133], ["Fe", "2i", 0.1839, 0.8804, 0.0931], ["Fe", "2i", 0.2779, 0.396, 0.7271], ["H", "2i", 0.4256, 0.9383, 0.624], ["P", "2i", 0.3517, 0.7473, 0.4263], ["P", "2i", 0.3781, 0.2571, 0.063], ["O", "2i", 0.1001, 0.6005, 0.365], ["O", "2i", 0.2069, 0.2587, 0.899], ["O", "2i", 0.1895, 0.1185, 0.1289], ["O", "2i", 0.3034, 0.8238, 0.584], ["O", "2i", 0.348, 0.7736, 0.9469], ["O", "2i", 0.38, 0.8792, 0.3171], ["O", "2i", 0.3893, 0.3085, 0.5396], ["O", "2i", 0.4167, 0.4178, 0.166]], "relaxed_in": "r²SCAN+U (U = 2.5 eV on Fe)", "starting_structure": "a calculated one from the Materials Project"}, "ground_state": {"method": "r²SCAN+U", "program": "dft", "energy_above_hull_meV_per_atom": 22, "magnetic_order": "ferrimagnetic"}, "notes_on_the_results": {"notes": ["The Born charges, as means over directions and each element's atoms, are 1.15 for Na, 2.26 for Fe, 0.82 for H, 3.44 for P and −1.67 for O. A line's dipole needn't follow from the mean Born charges, since their principal values run from 0.27 to 1.80 for H and from −2.99 to −0.87 for O.", "A proton lies in a short hydrogen bond, which harmonic vibrations describe poorly.", "The remaining notes are on the crystal's structure and ground state.", "Its opposed Fe moments are equal, as in an antiferromagnet, and it counts as ferrimagnetic only because no symmetry relates their sites."]}, "run_times": {"this_property": ["r²SCAN+U finite-difference Γ-point phonons with their ground state (28 atoms, 24 k-points, spin-polarised): 3.6 h on 16 vCPUs (Intel Xeon).", "r²SCAN+U single point with Berry-phase polarisation, 85 runs (28 atoms, 45 k-points, spin-polarised): 30 to 83 s each on 16 vCPUs, summing to 70 min.", "HSE06 single point (28 atoms, 12 k-points, spin-polarised): 7.1 min on 16 vCPUs (Intel Xeon).", "HSE06 DFPT permittivity and Born charges with their ground state (28 atoms, 12 k-points, further k-points of its own for the field's response, spin-polarised): 10 min on 32 vCPUs (Intel Xeon).", "Together these used 83 vCPU-hours."]}}